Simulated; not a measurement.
{"formula": "CoMnCrO4", "space_group": "Imma", "property": "Bader charges", "method": {"name": "r²SCAN+U (U = 2.3 eV on Co, 1.7 eV on Mn and 1 eV on Cr), with Bader's analysis of the density", "program": "our DFT code", "known_error": "In our tests on over 100 crystals, our DFT code's and VASP's mean charges of an element differed by 0.01 e in the median, and by about 0.3 e at most, in perchlorates, where our DFT code's match a calculation with all the electrons."}, "notes": ["Sites are numbered by element in the order of the structure's list, and are given only where an element's atoms differ by 0.05 e or more.", "A Bader charge is not an oxidation state: in a salt it's usually smaller, and in an alloy it also counts how the atoms share the space.", "Our own script averages the atoms' charges, and gives any maximum of the density on a bond between two like atoms of a non-metal or metalloid to those atoms.", "The remaining notes are on the crystal's structure and ground state.", "In our tests on oxides, the gap in r²SCAN with a U missed measured ones by 0.5 eV on average, and was about as often too wide as too narrow.", "r²SCAN+U can choose the wrong magnetic order, or give one to a crystal that really has none."], "caution": "The crystal's structure or ground state is in some doubt; see the notes after the results.", "values": {"mean_charges_e": {"Co": 1.51, "Mn": 1.51, "Cr": 1.85, "O": -1.22}, "charges_of_unlike_sites_e": {"O1": -1.19, "O2": -1.25}, "mean_basin_volumes_Å3": {"Co": 7.5, "Mn": 11.5, "Cr": 7.7, "O": 11.4}}, "structure": {"cell": {"a": 5.86, "b": 5.899, "c": 8.348}, "sites": [["Co", "4c", 0.25, 0.25, 0.25], ["Mn", "4e", 0, 0.25, 0.6244], ["Cr", "4a", 0, 0, 0], ["O", "8h", 0, 0.0333, 0.2379], ["O", "8i", 0.2253, 0.25, 0.0182]], "relaxed_in": "r²SCAN+U (U = 2.3 eV on Co, 1.7 eV on Mn and 1 eV on Cr)", "starting_structure": "a calculated one from the Materials Project"}, "ground_state": {"method": "r²SCAN+U", "program": "our DFT code", "energy_above_hull_meV_per_atom": 75, "magnetic_order": "antiferromagnetic"}, "notes_on_the_results": {"notes": ["The remaining notes are on the crystal's structure and ground state.", "In its magnetic order, a distortion shifts atoms by up to 0.01 Å, which is averaged out in the structure that is given."]}, "run_times": {"this_property": ["Our DFT code, r²SCAN+U single point with Bader charges (28 atoms, 150 k-points, spin-polarised): 3.6 min on 16 vCPUs (AMD EPYC)."]}}